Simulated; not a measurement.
{"step": "Ni(CH2CHCH2)(Cp)* → Ni(Cp)* + CH2CHCH2*", "covered_by": "CH3*, 5 in the cell, or 5.3 a nm²", "abbreviations": {"Cp": "cyclopentadienyl, C5H5"}, "face": "NiAl(110)", "about": "Part of a network of reactions for the thermal atomic layer deposition of NiAl on itself. The slab was cut from the crystal at rev-vdW-DF2's lattice (a = 2.881 Å), and is 6.2 Å thick, with its lowest 50% of atoms held and Al and Ni outermost. In rev-vdW-DF2 it had the lowest surface energy of 8 endings of 5 low-index faces that aren't polar, each in its smallest cell, at chemical potentials midway between those of the film's equilibria with its two neighbouring solids. In rev-vdW-DF2's tests of this slab with Cl, CO and an adatom, a finer k-mesh than the energies' moved an energy of adsorption by up to 0.02 eV (1.2%), a wider cell (where the site was the same) by 0.01 eV (1.1%), and more held layers by 0.04 eV (2.9%), where the percentages are of those energies' mean size.", "method": "Plane-wave PAW DFT in our DFT code. rev-vdW-DF2 made the structures and vibrations, from starts that learned potentials proposed, and r²SCAN+rVV10, optB88-vdW and RPBE are single points on those structures. optB88-vdW is close kin to rev-vdW-DF2, so their agreement shows little. RPBE has no dispersion, so it binds large fragments too weakly, to the slab and to each other. A star marks what is adsorbed. Energies are electronic, with no zero-point energy unless they say so. PET-MAD ran with D3 dispersion. The slab is Al32Ni32, with its lowest 32 atoms held, in a cell of 0.94 nm² by 25 Å, with a dipole correction. Its k-mesh is 2×2 shifted for structures and 3×3 for energies, which are extrapolated from a Gaussian smearing of 0.2 eV. Each energy had a search for lower electronic states. rev-vdW-DF2's also tested for a magnet, and the other methods have spin only where it found one. In a bond or a structure the slab's atoms are marked (s) and the layer's (l), and z is from the slab's highest atom under the layer alone. Atoms count as bonded within 1.22 times the sum of their covalent radii plus 0.1 Å, and hollows of different stacking aren't told apart. Wavenumbers are with the slab held still, so by the reduced mass the stretch of a bond to one of its atoms is too low, by up to about half where that atom is much the lighter. The layer is held still too, so the stretch of a heavy atom's bond to one of its light atoms can be several times too low. The layer's copies are spectators, and whatever the equation names is added to them. Every structure has that same count, which stay whole on the slab but are arranged anew, and its energy is taken against the layer alone, as its own search arranged it, which needn't be the lowest way. What is added can squeeze the spectators into the rest of a small cell, which can cost more than on a wide face at this coverage. Only a metal atom that is added, bare or in a complex, may bond to spectators, and not if one of its ligands is their like. Any other bond to one counts as another species, and so as another step. Whether such a layer would form, or last at a process's temperature, isn't tested here. Each reactant and product is at its lowest found, in a cell of its own with the whole layer. But Ni(CH2CHCH2)(Cp)* was sought by landing the free molecule, so a lower form may lie behind a barrier. A path may pass through such a form, and the values still count from the given one.", "the_layer_alone_in_rev-vdW-DF2": {"copies_by_their_bonds": {"C to 1 Al and 2 Ni": 2, "C to 1 Al": 2, "C to 1 Al and 1 Ni": 1}}, "search": "The learned potential PET-MAD began 32 scans, tried tops in 32 further arrangements of the spectators, and refined the lowest. DFT tried 2 of its lowest paths, and a lower one may exist. Moves between sites, of the spectators too, are taken to be faster than the step.", "known_errors": ["Against 15 barriers of small molecules on Ru, Rh, Ir and NiAl, derived from measurements (three are those of functionals that match molecular beams, one of them RPBE), the mean absolute error was 0.41 eV (46% of the mean size) in rev-vdW-DF2, 0.50 (55%) in r²SCAN+rVV10, 0.35 (39%) in optB88-vdW and 0.16 (18%) in RPBE. On average rev-vdW-DF2 put the 7 from the gas 0.56 eV (77%) too low, the 5 splittings on the surface 0.29 eV (31%) too low and the 3 recombinations 0.28 eV (22%) too high. In rev-vdW-DF2, 29 differences between them of over 0.2 eV (0.87 on average) were 58% off, and 86% had the right sign. So rev-vdW-DF2 missed our pass mark (0.2 eV and 25%, with differences under 50% off and 85% right in sign). RPBE met it. Trends between faces are barely tested. No measured case had a halogen, a precursor or a large ligand, or was on Mo or a silicide.", "In all 26 whole reactions that were checked against tabulated enthalpies (of metal halides, carbonyls and RuO₄), all four methods put the way from the gaseous precursor to the film too far uphill, by a mean 1.6 to 1.9 eV a molecule (47% to 57% of the mean size). Their spread doesn't show this error, and how it's shared among the steps is unknown.", "That check is of clean faces. Among spectators only two values were checked, water's binding among O on Ru and CO's barrier to burning among O on Rh (with 0.44 of a layer, against the measured 0.5), and the mean absolute error was 0.18 eV (20% of the mean size) in rev-vdW-DF2, 0.33 (37%) in r²SCAN+rVV10, 0.18 (21%) in optB88-vdW and 0.27 (30%) in RPBE. These are too few for a pass.", "A lower arrangement may exist. A fragment that is no step's reactant has seldom had such a start.", "Of 161 random states and tops on covered faces, a search twice as long from another seed found one lower by over 0.1 eV for 29 (18%), by 1.12 eV at most, and only a higher one for 25. It found one for 1 of the 2 that had none.", "In 14 random cases with no spin in the narrower cells, VASP's r²SCAN+rVV10 gave the saddles' heights over their two ends within 0.008 eV of this program's on average (1.0% of their mean size), and 0.04 eV at worst."], "outcome": "The top is a saddle that was converged on DFT's forces, with a negative curvature along its mode. DFT relaxations from its two sides gave the structures before and after it. Those could stop at 0.05 eV/Å, so either may be a shelf and no true minimum. It's the highest point of a path of several stages, not all of which DFT followed. The reactants are still whole on both sides of this saddle, so it only changes how they're bound. A further search went on from there towards the products, and its top lies 0.22 eV lower in rev-vdW-DF2.", "top_above_the_reactants_eV": {"covered": {"rev-vdW-DF2": 1.12, "r²SCAN+rVV10": 1.15, "optB88-vdW": 1.11, "RPBE": 1.72, "range": "0.61 eV, 48% of their mean size (0.04 eV without RPBE)"}}, "top_above_the_free_molecule_eV": {"covered": {"rev-vdW-DF2": 0.46, "r²SCAN+rVV10": 0.44, "optB88-vdW": 0.25, "RPBE": 2.06, "range": "1.81 eV, 226% of their mean size (0.21 eV without RPBE)", "signs": "agree"}}, "rates": {"about": "By transition-state theory, at kT/h over the highest in free energy of the top and the two sides, with no tunnelling, diffusion or count of equivalent paths. Where two fragments meet, a constant is per site, and is to be multiplied by both coverages. The adsorbate's atoms vibrate harmonically on a rigid slab, with imaginary modes and those under 50 cm⁻¹ raised to that, which understates the entropy of what is loosely bound. They leave out the layer's own vibrations and the entropy of its arrangements. The products apart have no energy here, so no rise to them is counted.", "°C": [200, 300, 400], "forward": {"rev-vdW-DF2_zero_point_change_to_the_top_eV": -0.06, "rev-vdW-DF2_prefactor_over_the_top_at_300_°C_per_s": "4.2e+12", "log10_rate_constant_per_s": {"rev-vdW-DF2": [1.2, 3.2, 4.7], "r²SCAN+rVV10": [0.9, 3.0, 4.5], "optB88-vdW": [1.4, 3.4, 4.8], "RPBE": [-5.2, -2.0, 0.2], "range": [6.6, 5.4, 4.6], "range_without_RPBE": [0.5, 0.4, 0.3]}}, "from_the_gas": {"about": "Of an ideal gas that is trapped at every collision, and then either leaves or takes this step, on 15 sites a nm². It assumes a free way to where the path begins, which may be a ready hole in the layer, so the real chance may be orders of magnitude lower.", "collisions_per_site_and_s_at_10_Pa": [6300.0, 5700.0, 5300.0], "log10_chance_per_collision_if_the_way_in_is_free": {"rev-vdW-DF2": [-9.3, -8.3, -7.6], "r²SCAN+rVV10": [-9.0, -8.1, -7.4], "optB88-vdW": [-7.1, -6.5, -6.0], "RPBE": [-26.3, -22.3, -19.5], "range": [19.2, 15.8, 13.5], "range_without_RPBE": [2.2, 1.8, 1.6]}}}, "in_rev-vdW-DF2": {"apart": {"Ni(CH2CHCH2)(Cp)*": "no bond to the slab"}, "along_the_path": {"before": {"eV_against_the_top_on_the_structures_mesh": -0.97, "parting_Ni1–C5_Å": 1.93, "bonded": "it lies clear of the slab"}, "top": {"eV_against_the_top_on_the_structures_mesh": 0.0, "parting_Ni1–C5_Å": 1.97, "bonded": "no bond to the slab"}, "after": {"eV_against_the_top_on_the_structures_mesh": -0.55, "parting_Ni1–C5_Å": 2.01, "bonded": "Ni to 2 Al and 2 Ni; C to 1 Al"}}, "at_the_top": {"bonds_to_the_slab_Å": "none, and the nearest contact is 2.53 Å", "own_bonds_Å": {"Ni1–C2": 2.07, "Ni1–C5": 1.97, "C2–C5": 1.41, "Ni1–C7": 2.05, "C5–C7": 1.42, "C10–C12": 1.43, "C12–C14": 1.39, "Ni1–C16": 2.13, "C14–C16": 1.45, "Ni1–C18": 2.09, "C10–C18": 1.42, "C16–C18": 1.44}, "bader_charge_e": -0.12, "bader_charges_e": {"Ni1": 0.43, "C2": -0.14, "C5": -0.06, "C7": -0.14, "C10": -0.07, "C12": -0.05, "C14": -0.05, "C16": -0.17, "C18": -0.15}, "work_function_eV": {"the_layer_alone": 4.12, "with_it": 3.79}, "wavenumbers_cm-1": "127i 39 45 61 72 88 102 110 119 150 178 306 316 358 375 471 569 572 624 701 708 716 784 805 807 825 851 861 870 907 937 977 999 1003 1031 1047 1109 1194 1216 1237 1319 1334 1368 1390 1438 1447 1477 3005 3020 3053 3086 3098 3104 3108 3112 3119 3136", "to_the_nearest_spectators_Å": ["H3–H(l) 2.10", "H17–H(l) 2.18", "H9–H(l) 2.21"]}}, "notes": ["On the clean face, the reactants are still whole on both sides of the saddle, so it only changes how they're bound.", "The two faces' tops are bound in unlike ways, so their difference includes a change of path.", "In RPBE the reactant lies above the free molecule at this structure, so barriers and rates from that state mean little there."], "run_times": ["a search for a fragment's layers with the learned potential PET-MAD (128 atoms): 3,520 s on 16 vCPUs (AMD EPYC).", "anneals by molecular dynamics, and relaxations with a learned potential, and not DFT (84 atoms): 90 s on one shared H100.", "relaxations with a learned potential, and not DFT (84 atoms): 2 s on one shared H100.", "rev-vdW-DF2 relaxation of a slab in our DFT code, 5 runs (84 atoms): 40 to 129 s each on 16 vCPUs (AMD EPYC, Intel Xeon).", "rev-vdW-DF2 single point on a slab in our DFT code, with a search for lower electronic states, 4 runs (84 to 103 atoms): 19 to 434 s each on 16 vCPUs (AMD EPYC, Intel Xeon).", "a search for a fragment's poses with the learned potential PET-MAD (83 atoms): 592 s on 16 vCPUs (AMD EPYC).", "a search for a step's saddles with the learned potential PET-MAD, 3 runs (83 to 103 atoms): 1,686 to 2,157 s each on 16 vCPUs (AMD EPYC, Intel Xeon).", "a search for a fragment's poses among spectators with the learned potential PET-MAD (103 atoms): 427 s on 16 vCPUs (Intel Xeon).", "rev-vdW-DF2 search for a saddle and its ends in our DFT code, with the learned potential PET-MAD choosing the steps, 2 runs (103 atoms): 1,273 to 1,794 s each on 16 vCPUs (Intel Xeon).", "r²SCAN+rVV10 single point on a slab in our DFT code, with a search for lower electronic states, 2 runs (84 to 103 atoms): 84 to 99 s each on 16 vCPUs (AMD EPYC, Intel Xeon).", "optB88-vdW single point on a slab in our DFT code, with a search for lower electronic states, 2 runs (84 to 103 atoms): 34 to 40 s each on 16 vCPUs (AMD EPYC).", "RPBE single point on a slab in our DFT code, with a search for lower electronic states, 2 runs (84 to 103 atoms): 27 to 31 s each on 16 vCPUs (AMD EPYC).", "rev-vdW-DF2 force constants of an adsorbate by finite differences in our DFT code, 4 runs (103 atoms): 280 to 982 s each on 16 vCPUs (AMD EPYC, Intel Xeon)."]}